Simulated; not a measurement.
{"material": "amorphous SiO₂/largely crystalline HfO₂ with an oxide layer of 75% Ce and 25% V", "family": "dipole layers between amorphous silica and largely crystalline hafnia", "design": {"dopant": "V", "codopant": "Ce", "share": 75}, "added_cations_1e14_per_cm2": {"Ce": 5.44, "V": 1.81}, "method": "Learned potentials made this structure. NEP89 quenched the two films, and PET-MAD relaxed them, and then, with every mass set to 25 u, melted the middle of the stack at 5000 K, held it at 3200 K for 4.5 ps, cooled it to 1400 K in 9 ps and then to 100 K, and relaxed it. r²SCAN at 500 eV (PAW, Γ point, dipole correction) then relaxed it for up to 12 steps, towards 0.12 eV/Å. Atoms tagged 0 stayed where the potentials put them, and those tagged 2 moved as one body. The undoped stacks' and crystalline oxides' values were calculated beforehand in the DFT code, with the same PAW files. A threshold shift is the vacuum step of a blank, which is the same stack with a layer of HfO₂, less this stack's.", "check_against_measurements": "This method missed its check: for six elements, differences between mean shifts were 0.32 V off, where 0.25 was allowed and predicting no change gives 0.44. That supports a large change's direction, and not its size. The other quantities are unchecked. No measured shift was compared for Ce. No measured shift was compared for V.", "limits": "There is no silicon channel, gate metal or fixed charge, and the layer was put at the interface by hand. The potentials have no explicit long-range electrostatics. PET-MAD's energies favour large dipoles more than r²SCAN's do, so it probably exaggerates differences between layers. The slab's free faces can set its gap. The melt's height is fixed by an assumed volume for each oxide, which the added thickness mostly repeats.", "note": "This is one small glass. Its step scatters from glass to glass by 0.6 to 1.2 V, depending on the layer, so only the mean of many is a prediction. A state's shares are as the DFT code divides it among the atoms, and another division would give other shares.", "zero_of_the_shifts": "The blank only adds HfO₂ to HfO₂, which should shift nothing, yet its vacuum step lies 0.26 ± 0.05 V from that of the stack with no layer, for an unknown cause. So the zero of these shifts is unsure by about that much, and those from the blank were mostly more negative than the measured ones.", "threshold_shift_of_all_cells_V": {"mean": -0.461, "standard_error": 0.061, "cells": 122, "mean_from_the_stack_with_no_layer": -0.198}, "r2SCAN": {"vacuum_step_hafnia_less_silica_eV": -0.379, "slab_gap_eV": 1.347, "highest_filled_state_shares": {"O": 0.93, "Si": 0.0, "Hf": 0.06, "V": 0.0, "Ce": 0.0}, "lowest_empty_state_shares": {"O": 0.03, "Si": 0.0, "Hf": 0.0, "V": 0.0, "Ce": 0.97}, "threshold_shift_V": -0.537, "largest_force_left_eV_per_angstrom": 0.051, "dopants": {"Ce": {"effective_coordination_number": 5.02, "oxygen_bond_angstrom": 2.21, "share_of_its_oxygens_on_Si": 0.54, "share_of_its_oxygens_on_Hf": 0.33}, "V": {"effective_coordination_number": 3.91, "oxygen_bond_angstrom": 1.71, "share_of_its_oxygens_on_Si": 0.0, "share_of_its_oxygens_on_Hf": 0.75}}, "Si_O_Si_bridges": 40, "oxygens_on_one_Si": 16, "O_O_bonds": 0}, "structure_from_the_learned_potentials": {"cell_angstrom": [10.5, 10.5, 30.0], "elements": "O O O O O O O O O O Si O O Si O Si O Si Si Si O O Si O Si Si O O O O O O O O O Si Si Si Si O O O O Si Si Si Si O O O O O O Si O Si Si Si O Si Si O O O Si O O O O O O O O O Hf O O Hf O O O O Hf Hf O Hf Hf O O O O O O O Hf Hf Hf O O O Hf O O O O Hf O O O O O Hf Hf O O O O Hf O O O Hf Hf O O Hf Hf O O O Hf O Hf O O Hf Hf O Hf O Hf O O O O O O O V O Ce O Ce V O O Ce O O Ce O O O O Ce O Ce O O", "tags": "1111110101100110011011001100011111101000000011001010110101000101010000002122121222221111211211111221122111122212122222112121221122222111112122111111111111111111111111111", "positions_angstrom": [[9.526, 7.718, 13.77], [5.825, 5.493, 12.4], [9.708, 0.126, 11.092], [1.529, 0.37, 9.734], [10.044, 4.579, 11.121], [6.312, 4.337, 16.913], [4.453, 9.65, 6.967], [1.206, 0.113, 15.944], [8.537, 1.467, 6.518], [8.859, 6.858, 11.142], [0.662, 4.999, 17.193], [7.376, 3.233, 5.206], [0.946, 4.693, 7.207], [1.647, 5.165, 14.328], [5.615, 0.229, 10.8], [6.876, 3.673, 9.129], [5.668, 2.308, 6.73], [4.194, 0.323, 11.61], [1.865, 1.835, 10.328], [7.638, 4.477, 6.246], [7.573, 4.682, 10.174], [6.964, 2.126, 9.622], [7.037, 1.801, 5.991], [3.736, 7.984, 9.026], [2.417, 1.22, 16.138], [10.49, 10.329, 9.688], [4.227, 7.091, 6.619], [0.634, 2.072, 6.799], [2.06, 8.692, 7.101], [10.229, 0.52, 13.637], [0.812, 7.634, 19.09], [3.778, 5.908, 10.599], [4.635, 7.74, 13.223], [0.877, 2.073, 11.59], [8.134, 3.072, 15.514], [10.15, 5.696, 7.231], [8.601, 6.888, 12.789], [1.544, 3.213, 7.537], [5.978, 0.838, 9.378], [6.539, 0.26, 5.614], [0.088, 8.867, 8.933], [5.784, 6.479, 8.596], [7.687, 3.846, 7.745], [4.573, 2.698, 7.856], [5.835, 7.095, 12.358], [4.734, 6.92, 9.763], [0.469, 8.68, 7.351], [9.09, 5.178, 6.106], [5.695, 7.661, 10.839], [5.279, 3.87, 8.771], [3.296, 9.558, 11.274], [10.352, 9.984, 6.575], [3.359, 1.771, 11.094], [10.097, 1.26, 12.211], [9.738, 0.863, 8.706], [9.674, 4.166, 12.663], [5.798, 6.813, 6.989], [9.008, 5.506, 10.246], [4.536, 1.378, 8.812], [9.944, 0.983, 7.105], [3.575, 8.362, 7.437], [7.185, 7.63, 13.031], [6.461, 5.6, 6.16], [2.91, 4.635, 13.472], [6.073, 9.755, 6.83], [4.586, 0.326, 13.158], [9.519, 5.755, 8.724], [6.605, 8.215, 6.678], [3.15, 3.108, 7.196], [6.627, 10.364, 8.246], [1.504, 2.949, 9.124], [10.481, 7.232, 6.834], [4.519, 1.354, 22.977], [0.644, 2.302, 19.962], [1.017, 8.076, 24.367], [1.014, 9.33, 22.784], [5.911, 3.071, 20.203], [6.265, 5.491, 23.266], [4.48, 0.31, 19.355], [1.019, 6.604, 22.979], [6.265, 4.116, 24.737], [8.013, 9.332, 22.784], [9.766, 5.493, 23.267], [4.518, 2.824, 24.368], [9.96, 6.113, 17.162], [1.258, 4.089, 20.627], [9.777, 0.958, 19.331], [8.302, 4.828, 18.833], [8.016, 6.607, 22.976], [0.342, 4.224, 13.823], [2.691, 0.047, 21.212], [1.02, 4.078, 22.787], [2.759, 8.957, 14.438], [8.2, 7.601, 18.669], [2.562, 1.237, 19.535], [1.085, 8.888, 20.594], [4.486, 9.204, 20.72], [2.768, 1.676, 24.794], [2.766, 4.117, 24.745], [1.705, 5.186, 15.98], [7.809, 4.056, 20.603], [9.762, 1.678, 24.794], [2.768, 6.928, 24.794], [6.304, 5.336, 21.159], [9.18, 2.593, 12.656], [8.304, 4.644, 16.8], [5.425, 2.972, 13.385], [6.266, 9.368, 24.742], [8.017, 1.359, 22.968], [4.516, 6.606, 22.975], [1.03, 10.352, 19.176], [9.764, 0.242, 23.267], [4.489, 4.541, 20.546], [6.265, 6.925, 24.793], [9.766, 6.927, 24.793], [4.522, 9.331, 22.782], [4.514, 4.079, 22.786], [2.766, 0.242, 23.267], [9.56, 7.803, 20.903], [6.122, 8.108, 20.494], [1.015, 1.354, 22.984], [7.643, 0.104, 16.848], [4.518, 8.076, 24.366], [9.668, 10.401, 21.061], [2.767, 9.369, 24.735], [8.016, 2.826, 24.363], [6.332, 1.262, 19.547], [1.446, 6.69, 13.863], [8.016, 4.084, 22.781], [6.271, 1.675, 24.791], [8.015, 8.076, 24.368], [9.765, 4.119, 24.738], [6.269, 0.239, 23.266], [2.729, 5.368, 21.193], [8.27, 2.202, 19.999], [9.817, 6.483, 19.35], [7.894, 8.958, 20.647], [6.683, 0.432, 15.133], [1.016, 2.827, 24.371], [6.379, 0.069, 21.192], [2.767, 5.489, 23.271], [9.761, 9.369, 24.739], [6.415, 1.523, 17.548], [9.82, 5.02, 20.983], [8.992, 8.935, 16.339], [4.291, 5.172, 18.694], [1.056, 4.962, 18.775], [4.055, 3.757, 16.068], [4.694, 5.066, 16.984], [0.968, 8.872, 12.418], [4.359, 4.051, 12.081], [3.071, 3.008, 20.365], [4.747, 9.432, 14.778], [7.868, 7.806, 16.954], [7.666, 6.418, 16.01], [1.75, 2.402, 15.213], [2.583, 7.788, 12.19], [8.602, 5.278, 13.165], [9.378, 1.063, 17.262], [5.744, 2.465, 15.45], [2.928, 8.089, 20.589], [10.242, 3.685, 16.903], [7.869, 10.281, 19.01], [4.618, 6.491, 16.225], [0.541, 8.918, 14.567], [3.936, 0.77, 15.755], [10.184, 2.062, 15.352], [2.477, 1.746, 17.653], [6.481, 8.813, 16.868]]}, "structure_after_r2SCAN": {"cell_angstrom": [10.5, 10.5, 30.0], "elements": "O O O O O O O O O O Si O O Si O Si O Si Si Si O O Si O Si Si O O O O O O O O O Si Si Si Si O O O O Si Si Si Si O O O O O O Si O Si Si Si O Si Si O O O Si O O O O O O O O O Hf O O Hf O O O O Hf Hf O Hf Hf O O O O O O O Hf Hf Hf O O O Hf O O O O Hf O O O O O Hf Hf O O O O Hf O O O Hf Hf O O Hf Hf O O O Hf O Hf O O Hf Hf O Hf O Hf O O O O O O O V O Ce O Ce V O O Ce O O Ce O O O O Ce O Ce O O", "tags": "1111110101100110011011001100011111101000000011001010110101000101010000002122121222221111211211111221122111122212122222112121221122222111112122111111111111111111111111111", "positions_angstrom": [[9.481, 7.58, 13.785], [5.719, 5.521, 12.418], [9.66, 0.108, 11.066], [1.51, 0.362, 9.719], [10.028, 4.574, 11.103], [6.122, 4.349, 16.831], [4.453, 9.65, 6.967], [1.078, 0.116, 15.924], [8.537, 1.467, 6.518], [8.836, 6.862, 11.118], [0.465, 5.02, 17.123], [7.376, 3.233, 5.206], [0.946, 4.693, 7.207], [1.543, 5.177, 14.295], [5.596, 0.236, 10.801], [6.876, 3.673, 9.129], [5.668, 2.308, 6.73], [4.162, 0.323, 11.598], [1.835, 1.821, 10.322], [7.638, 4.477, 6.246], [7.557, 4.69, 10.169], [6.966, 2.126, 9.616], [7.037, 1.801, 5.991], [3.736, 7.984, 9.026], [2.261, 1.256, 16.068], [10.475, 10.319, 9.684], [4.227, 7.091, 6.619], [0.634, 2.072, 6.799], [2.06, 8.692, 7.101], [10.108, 0.492, 13.613], [0.547, 7.696, 18.96], [3.753, 5.88, 10.539], [4.58, 7.774, 13.23], [0.844, 2.03, 11.591], [7.969, 3.098, 15.405], [10.15, 5.696, 7.231], [8.531, 6.85, 12.758], [1.544, 3.213, 7.537], [5.978, 0.838, 9.378], [6.539, 0.26, 5.614], [0.088, 8.867, 8.933], [5.784, 6.479, 8.596], [7.687, 3.846, 7.745], [4.573, 2.698, 7.856], [5.769, 7.118, 12.37], [4.718, 6.915, 9.752], [0.469, 8.68, 7.351], [9.09, 5.178, 6.106], [5.637, 7.663, 10.847], [5.279, 3.87, 8.771], [3.265, 9.559, 11.255], [10.352, 9.984, 6.575], [3.327, 1.765, 11.068], [10.039, 1.234, 12.189], [9.738, 0.863, 8.706], [9.583, 4.155, 12.624], [5.798, 6.813, 6.989], [8.991, 5.508, 10.234], [4.536, 1.378, 8.812], [9.944, 0.983, 7.105], [3.575, 8.362, 7.437], [7.145, 7.643, 12.99], [6.461, 5.6, 6.16], [2.768, 4.65, 13.387], [6.073, 9.755, 6.83], [4.513, 0.348, 13.151], [9.519, 5.755, 8.724], [6.605, 8.215, 6.678], [3.15, 3.108, 7.196], [6.627, 10.364, 8.246], [1.504, 2.949, 9.124], [10.481, 7.232, 6.834], [4.247, 1.377, 22.873], [0.385, 2.345, 19.848], [0.745, 8.098, 24.262], [0.742, 9.352, 22.679], [5.652, 3.1, 20.085], [5.994, 5.514, 23.162], [4.222, 0.357, 19.246], [0.747, 6.627, 22.875], [5.993, 4.139, 24.632], [7.741, 9.354, 22.68], [9.494, 5.515, 23.162], [4.246, 2.847, 24.264], [9.761, 6.13, 17.026], [0.994, 4.115, 20.555], [9.53, 0.999, 19.255], [8.088, 4.849, 18.73], [7.744, 6.63, 22.872], [0.21, 4.275, 13.804], [2.428, 0.081, 21.104], [0.748, 4.101, 22.682], [2.64, 8.986, 14.36], [7.963, 7.606, 18.499], [2.308, 1.28, 19.443], [0.829, 8.931, 20.484], [4.227, 9.248, 20.61], [2.496, 1.699, 24.69], [2.494, 4.14, 24.641], [1.566, 5.159, 15.95], [7.547, 4.089, 20.501], [9.49, 1.7, 24.69], [2.496, 6.95, 24.69], [6.033, 5.359, 21.046], [9.124, 2.574, 12.608], [8.11, 4.658, 16.706], [5.341, 2.964, 13.256], [5.994, 9.39, 24.638], [7.745, 1.382, 22.864], [4.245, 6.629, 22.871], [0.778, 10.4, 19.07], [9.492, 0.264, 23.163], [4.221, 4.556, 20.443], [5.993, 6.948, 24.689], [9.494, 6.95, 24.688], [4.251, 9.353, 22.677], [4.242, 4.102, 22.681], [2.494, 0.264, 23.162], [9.287, 7.826, 20.783], [5.867, 8.154, 20.371], [0.744, 1.377, 22.879], [7.465, 0.103, 16.788], [4.246, 8.098, 24.262], [9.408, 10.431, 20.962], [2.495, 9.391, 24.631], [7.744, 2.848, 24.258], [6.078, 1.298, 19.437], [1.405, 6.722, 13.887], [7.745, 4.106, 22.676], [5.999, 1.697, 24.687], [7.744, 8.099, 24.263], [9.493, 4.142, 24.634], [5.997, 0.262, 23.162], [2.466, 5.4, 21.083], [8.007, 2.232, 19.908], [9.577, 6.516, 19.25], [7.629, 8.999, 20.573], [6.552, 0.436, 15.057], [0.744, 2.85, 24.266], [6.114, 0.107, 21.082], [2.495, 5.512, 23.167], [9.49, 9.392, 24.635], [6.213, 1.537, 17.437], [9.553, 5.06, 20.895], [8.801, 8.966, 16.209], [4.028, 5.117, 18.552], [0.802, 5.015, 18.712], [3.905, 3.738, 15.899], [4.493, 5.045, 16.865], [0.864, 8.854, 12.385], [4.267, 4.077, 12.008], [2.799, 3.032, 20.301], [4.619, 9.446, 14.786], [7.683, 7.802, 16.8], [7.47, 6.41, 15.863], [1.594, 2.385, 15.084], [2.516, 7.802, 12.2], [8.45, 5.226, 13.068], [9.177, 1.087, 17.169], [5.608, 2.463, 15.337], [2.669, 8.137, 20.468], [10.053, 3.7, 16.837], [7.63, 10.298, 18.913], [4.43, 6.483, 16.124], [0.428, 8.925, 14.55], [3.782, 0.791, 15.719], [10.016, 2.083, 15.3], [2.279, 1.836, 17.562], [6.288, 8.812, 16.734]]}, "run_times": ["melt and quench of 2 cells with the learned potential PET-MAD, 64 runs (169 atoms): 2,076 to 7,426 s each on 4 vCPUs (AMD EPYC, Intel Xeon).", "r²SCAN relaxation, 126 runs (169 atoms): 527 to 4,284 s each on 16 vCPUs (AMD EPYC, Intel Xeon).", "HSE06 single point, 4 runs (169 atoms): 1,064 to 1,341 s each on 16 vCPUs (AMD EPYC, Intel Xeon).", "r²SCAN relaxation, with no result as it passed its time limit: 21,604 s on 16 vCPUs (Intel Xeon)."]}